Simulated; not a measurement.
{"formula": "ScMnZn17", "space_group": "R3m", "property": "Bader charges", "method": {"name": "r²SCAN, with Bader's analysis of the density", "program": "our DFT code", "known_error": "In our tests on over 100 crystals, our DFT code's and VASP's mean charges of an element differed by 0.01 e in the median, and by about 0.3 e at most, in perchlorates, where our DFT code's match a calculation with all the electrons."}, "notes": ["Sites are numbered by element in the order of the structure's list, and are given only where an element's atoms differ by 0.05 e or more.", "A Bader charge is not an oxidation state: in a salt it's usually smaller, and in an alloy it also counts how the atoms share the space.", "Our own script averages the atoms' charges, and gives any maximum of the density on a bond between two like atoms of a non-metal or metalloid to those atoms.", "Electrons between the atoms, as in an electride, count as an atom's unless the density has a maximum there.", "The remaining notes are on the crystal's structure and ground state.", "r²SCAN can give a metal moments that are too large, or that the real one lacks, and can choose the wrong order."], "values": {"mean_charges_e": {"Sc": 1.52, "Mn": 0.7, "Zn": -0.13}, "charges_of_unlike_sites_e": {"Zn1": 0.0, "Zn2": -0.11, "Zn3": -0.16, "Zn4": -0.14, "Zn5": -0.17, "Zn6": -0.12}, "mean_basin_volumes_Å3": {"Sc": 12.7, "Mn": 15.8, "Zn": 15.0}}, "structure": {"cell": {"a": 8.698, "c": 12.946}, "sites": [["Sc", "3a", 0, 0, -0.0008], ["Mn", "3a", 0, 0, 0.2867], ["Zn", "3a", 0, 0, 0.5612], ["Zn", "3a", 0, 0, 0.7636], ["Zn", "9b", 0.1622, 0.8378, 0.1503], ["Zn", "9b", 0.1695, 0.8305, 0.5006], ["Zn", "9b", 0.171, 0.829, 0.8409], ["Zn", "18c", 0.0271, 0.3548, 0.3305]], "relaxed_in": "r²SCAN", "starting_structure": "a calculated one from the Alexandria database"}, "ground_state": {"method": "r²SCAN", "program": "our DFT code", "energy_above_hull_meV_per_atom": 42, "magnetic_order": "ferromagnetic"}, "run_times": {"this_property": ["Our DFT code, r²SCAN single point with Bader charges (19 atoms, 8×8×8 k-mesh, spin-polarised): 3.2 min on 16 vCPUs (Intel Xeon)."]}}